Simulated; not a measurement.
{"formula": "Ag2Au2Zn7", "space_group": "C2/m", "property": "plasma frequency and Fermi velocity", "method": {"name": "r²SCAN", "program": "The DFT code and BoltzTraP2 26.3.1", "known_error": "In our tests on 28 metals, its plasma frequencies missed the measured ones by 13% in the median and were mostly too high, most of all in the magnets Fe and FeSn, at 1.7 and 2.6 times the measured."}, "notes": ["BoltzTraP2 interpolated the bands from 7192 irreducible k-points. The sums over the Fermi surface are at 300 K, without spin–orbit coupling. The plasma frequency is Drude's, unscreened. All electrons are taken to have one mean free path λ, which isn't calculated. Correlations that make electrons heavier are left out."], "values": {"plasma_frequency_eV": 7.74, "rms_fermi_velocity_1e5_m_per_s": 12.5, "resistivity_times_mean_free_path_1e-16_ohm_m2": 10.7, "lowest_plasma_frequency_eV": 7.18, "highest_plasma_frequency_eV": 8.09, "resistivity_times_mean_free_path_along_best_axis_1e-16_ohm_m2": 10.0, "resistivity_times_mean_free_path_along_worst_axis_1e-16_ohm_m2": 12.0}, "structure": {"cell": {"a": 14.603, "b": 3.677, "c": 6.411, "beta": 104.42}, "sites": [["Ag", "4i", 0.4506, 0, 0.2694], ["Au", "4i", 0.3564, 0, 0.8069], ["Zn", "2a", 0, 0, 0], ["Zn", "4i", 0.089, 0, 0.4502], ["Zn", "4i", 0.183, 0, 0.9091], ["Zn", "4i", 0.2758, 0, 0.3681]], "relaxed_in": "r²SCAN", "starting_structure": "a calculated one from the Alexandria database"}, "ground_state": {"method": "r²SCAN", "program": "dft", "energy_above_hull_meV_per_atom": 32, "magnetic_order": "none"}, "notes_on_the_results": {"notes": ["The plasma frequency is 8.09 eV along b, 7.92 at 27° from the normal to the ab plane and 7.18 at 6° from [10−1], with a root mean square of 7.74. On their own k-mesh, these sums have 0.22 states per eV and atom at the Fermi level.", "The resistivity times λ is 10.0 × 10⁻¹⁶ Ω m² along b, 10.3 at 23° from the normal to the ab plane and 12.0 at 2° from [10−1], with a harmonic mean of 10.7."]}, "run_times": {"this_property": ["r²SCAN single point with band energies, 15 runs (11 atoms, 288 k-points): from 13 s (bands at 128 k-points) to 37 s (bands at 1,285 k-points) on 16 vCPUs (AMD EPYC), summing to 6.4 min.", "BoltzTraP2, band interpolation and Boltzmann transport, 4 runs (11 atoms, 5 bands): from 15 s (128 irreducible k-points) to 52 s (2,570 irreducible k-points) on 4 vCPUs (AMD EPYC), summing to 1.8 min.", "BoltzTraP2, band interpolation and Boltzmann transport (11 atoms, 5 bands, 7,192 irreducible k-points): 1.8 min on 32 vCPUs (AMD EPYC).", "Together these used 2.8 vCPU-hours."]}}